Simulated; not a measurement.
{"formula": "Sr2LaGaO5", "space_group": "Fmmm", "property": "point defect", "of": {"defect": "O vacancy", "site": ["O", "8e", 0.25, 0.25, 0]}, "method": {"name": "r²SCAN supercell at one k-point, searched from several starting structures in PBEsol, corrected for its size, and set against HSE06's band edges", "program": "VASP 6.6.1, with our DFT code for the band edges and the permittivity, and pydefect 0.10.1 for the correction", "known_error": "Seven anion vacancies' levels were 0.6 eV from measured ones on average; formation energies were 0.5 eV off for Schottky and Frenkel pairs, nearly all in halides, and a like calculation of neutral oxygen vacancies was 0.8 eV off."}, "notes": ["The remaining notes are on the crystal's structure and ground state.", "The gap in r²SCAN is typically 20 to 30% too narrow, by our tests."], "caution": "Some of these results are doubtful; see the notes after them.", "values": {"host_band_gap_eV": 4.99, "stable_charges": [2, 1, 0], "further_charges_may_be_stable": true, "transition_levels": [{"charges": "+2/+1", "above_valence_band_eV": 3.43, "below_conduction_band_eV": 1.56}, {"charges": "+1/0", "above_valence_band_eV": 4.33, "below_conduction_band_eV": 0.66}], "formation_energy_with_fermi_level_at_valence_band_top_eV": {"+2": -4.9, "+1": -1.47, "0": 2.86}, "formation_energy_with_fermi_level_in_mid_gap_eV": 0.09, "growth_for_these_energies": {"favours_the_defect": "most", "chemical_potentials_from_elements_at_0_K_eV": {"O": -3.81}, "in_equilibrium_with": ["solid SrO from the Materials Project", "solid SrLaGaO₄ from the Materials Project", "solid SrGa₄ from the Materials Project", "solid La₃GaO₆ from the Materials Project"]}, "opposite_growth": {"chemical_potentials_from_elements_at_0_K_eV": {"O": -1.1}, "in_equilibrium_with": ["O₂ gas at 1000 K and 1 bar"], "adds_to_formation_energy_eV": 2.71}, "unpaired_electrons": {"+2": 0, "+1": 1, "0": 0}, "capture_of_a_carrier": {"charge_before": 1, "captures": "hole", "zero_phonon_line_eV": 3.43, "relaxation_energy_eV": 0.94, "mean_phonon_energy_meV": 43, "huang_rhys_factor": 21.8, "classical_barrier_to_nonradiative_capture_eV": 1.63, "emission_peak_if_radiative_eV": 2.48, "emission_width_at_300_K_eV": 0.58}}, "structure": {"cell": {"a": 9.583, "b": 9.702, "c": 11.353}, "sites": [["Sr", "8f", 0.25, 0.25, 0.25], ["Sr", "8g", 0.1734, 0, 0], ["La", "8h", 0, 0.3208, 0], ["Ga", "8i", 0, 0, 0.2486], ["O", "8e", 0.25, 0.25, 0], ["O", "16m", 0, 0.1474, 0.1463], ["O", "16n", 0.1429, 0, 0.356]], "relaxed_in": "r²SCAN", "starting_structure": "a calculated one from the Materials Project"}, "ground_state": {"method": "r²SCAN", "program": "our DFT code", "energy_above_hull_meV_per_atom": 4, "magnetic_order": "none"}, "notes_on_the_results": {"notes": ["Charges from +2 to 0 were calculated, in a supercell of 72 atoms whose images lie 9.7 Å apart. There, at one mean-value k-point, away from Γ, VASP relaxed eight defect structures with PBEsol, and then, with r²SCAN, the best at each charge that the defect held. A relaxation stops, often at its first step in the second functional, once it is predicted to gain under 4 meV more in the first or 8 meV in the second, and that gain is counted. One that runs out of steps may have up to 50 meV left. The size correction (after Kumagai and Oba) uses a static permittivity of 36 to 53 by axis. Of three sites it is on the one that is lowest at a charge of +2, by 0.84 and 1.86 eV in PBEsol. Its other charges were started only there, and on another site its levels may differ.", "Aligned by the mean electrostatic potential, HSE06's valence-band top lies 0.73 eV below r²SCAN's, and its conduction-band bottom 0.28 eV above r²SCAN's, whose gap is 3.98 eV with the supercell's settings. Unless it is said below, a deep level stays put while those edges move, so its depth changes by that edge's shift.", "At a charge of +2, its 2 nearest La (at first 2.49 Å away) move about 0.2 Å outwards, and its 4 nearest Sr (at first 2.53 to 2.84 Å away) move about 0.1 Å outwards. At a charge of +1, with one unpaired electron and 44% of the atoms' spin on two La, its 2 nearest La (at first 2.49 Å away) move about 0.15 Å outwards, and its 4 nearest Sr (at first 2.53 to 2.84 Å away) move about 0.05 Å outwards. At a charge of 0, its 2 nearest La (at first 2.49 Å away) move about 0.1 Å outwards, and its 4 nearest Sr (at first 2.53 to 2.84 Å away) move by under 0.05 Å on average.", "These energies put the crystal 4 meV per atom above its competing phases of other formulas, which is within the functional's error, so it is taken as level with them, which narrows the chemical potentials' range or fixes them.", "At a charge of +1 the defect can capture a hole from the valence-band top, which frees 3.43 eV. The atoms then move, by 3.0 amu^½ Å in mass-weighted distance, and give 0.94 eV to phonons, so the emission peaks at 2.48 eV. Of that relaxation, 0.38 eV is the correction for the cell's size, mostly for the ions' polarisation beyond it. The motion and its forces are only those within the cell. By the forces that set off that motion, the phonons' mean energy is 43 meV, and so the Huang–Rhys factor is 22. That makes the band 0.48 eV wide at half its height in the cold, and 0.58 eV at 300 K. The two states' parabolas cross 1.6 eV up, which is the classical barrier to capture without light. Any error in HSE06's gap passes into these energies. Stiff modes rule the phonons' mean energy, so the Huang–Rhys factor is a lower bound. The hole is taken from its band's edge, though by this method it first traps itself in this crystal, by 0.60 eV, which would lower the zero-phonon line by as much. In our tests in GaN, this method's emission peaks were 0.15 to 0.9 eV too low.", "Much of the conduction-band bottom lies on La, whose 4f levels r²SCAN misplaces, so the defect's levels are less sure than usual. No run was made at a negative charge, since the search stops where PBEsol shows no level of the defect's own for more electrons, so such a state isn't ruled out.", "O₂ is taken as no richer than at 1000 K and 1 bar, and all else is at 0 K. With the Fermi level less than 2.45 eV above the valence-band top its energy is below zero, so it would form until it had pushed the Fermi level back.", "HSE06 often makes so wide a gap too narrow, by a few tenths of an eV or, in the widest, by over 2 eV, so levels may lie further from one edge or both than is given, and one just inside the true gap may be missed. The edges' error also passes into the formation energies of charged states, and of those with a shallow or localised carrier."]}, "run_times": {"this_property": ["Our DFT code, r²SCAN single point (18 atoms, 32 k-points): 14 s on 4 vCPUs (Intel Xeon).", "Our DFT code, HSE06 single point with band energies (18 atoms, 3×3×3 k-mesh, bands at 2 k-points): 72 s on 16 vCPUs (Intel Xeon).", "Our DFT code, r²SCAN single point with band energies (18 atoms, 75 k-points, bands at 4 k-points): 26 s on 4 vCPUs (Intel Xeon).", "Our DFT code, r²SCAN DFPT Γ-point phonons, permittivity and Born charges with their ground state (18 atoms, 32 k-points, further k-points of its own for the field's response): 35 s on 16 vCPUs (AMD EPYC).", "pydefect, finite-size charge corrections, 10 runs: 2 to 3 s each on 4 vCPUs, summing to 27 s.", "Its runs, timed or not, include those on the perfect crystal, and any on an element, but not those behind its hull of competing phases."]}}